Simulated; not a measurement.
{"formula": "RbTiSn2Cl8", "space_group": "P-1", "property": "Mössbauer parameters", "of": {"nucleus": "119Sn"}, "method": {"name": "r²SCAN+rVV10", "program": "dft", "known_error": "In our tests its isomer shifts missed 27 measured ones by 0.12 mm/s on average, and its splittings were typically a quarter off, and too large for tin(II)."}, "notes": ["The parameters are for atoms at rest. Velocities are for the γ ray of 23.87 keV. They are calculated without the U, on the structure and in the magnetic order that r²SCAN+U+rVV10 gave. The splitting has the sign of eQVzz, for the excited level's tabulated quadrupole moment Q of −132 mb (Stone, IAEA, INDC(NDS)-0833, 2021).", "The hyperfine field rests on the calculated magnetic order, leaves out its orbital and dipolar parts, and isn't given as a value. At Sb in Pd₂MnSb it was 15% too large (Phys. Rev. C 13, OSTI 7362589).", "The isomer shift is against CaSnO₃ or SnO₂, from the density at the nucleus by a straight line that is fitted to the measured shifts of 27 sites. How well it ranks similar crystals hasn't been tested.", "Spin–orbit coupling is left out, which can move the gradients at and beside Sn. In our tests it moved some heavy elements' by next to nothing, and Bi's in Bi₂Se₃ by over half.", "The gradients are those of the magnetic state, whose order, uneven filling of the orbitals or slight distortion can give a site a gradient or an asymmetry that the structure's symmetry forbids.", "The remaining notes are on the crystal's structure and ground state.", "In our tests on five chlorides and bromides, the gap in r²SCAN with a U was up to 1.5 eV too narrow.", "r²SCAN+U+rVV10 can choose the wrong magnetic order, or give one to a crystal that really has none.", "A U can give moments to a compound with one d electron that really has none, as it does the metal SrVO₃, and VO₂, whose ions really pair."], "caution": "The crystal's structure or ground state is in some doubt; see the notes after the results.", "values": {"sites": {"Sn": {"isomer_shift_mm_per_s": 4.01, "quadrupole_splitting_mm_per_s": 0.85, "Vzz_1e21_V_per_m2": -10.3, "asymmetry": 0.13, "Vzz_axis": "at 29° to its shortest bond (to Cl)", "contact_hyperfine_field_T": null}}}, "structure": {"cell": {"a": 6.493, "b": 6.519, "c": 8.384, "alpha": 69.83, "beta": 86.14, "gamma": 86.1}, "sites": [["Rb", "1a", 0, 0, 0], ["Ti", "1b", 0, 0, 0.5], ["Sn", "2i", 0.48, 0.3547, 0.2689], ["Cl", "2i", 0.0814, 0.3154, 0.2322], ["Cl", "2i", 0.2009, 0.7574, 0.3927], ["Cl", "2i", 0.2996, 0.0791, 0.6275], ["Cl", "2i", 0.4645, 0.7502, 0.0057]], "relaxed_in": "r²SCAN+U+rVV10 (U = 1.4 eV on Ti)", "starting_structure": "a calculated one from the Alexandria database"}, "ground_state": {"method": "r²SCAN+U+rVV10", "program": "dft", "energy_above_hull_meV_per_atom": 29, "magnetic_order": "ferromagnetic", "kind_of_order_is_decided_in_this_method": false}, "notes_on_the_results": {"notes": ["At Sn the calculation gives a contact hyperfine field of −2.1 T, counted as positive along the crystal's net spin moment.", "By Löwdin's projections, Sn's valence shell holds 1.92 s and 1.33 p electrons, of which the p orbital along the axis of Vzz holds 0.51 electrons, and the two across it 0.41 each on average. These counts move charge from anions to cations, so they compare only between sites with like neighbours, and to about 0.03 electron. In our tests an imbalance of under 0.2 electron followed the gradient poorly. In a few test crystals an s electron was worth about +3.6 mm/s of shift, and a p electron −0.4.", "The remaining notes are on the crystal's structure and ground state.", "The crystal's relaxation moved far from the starting structure.", "The magnetic order is undecided, since the lowest states are too close to rank with confidence.", "The electrons with a U may settle in several states, and this is the lowest that a search found in this cell."]}, "run_times": {"this_property": ["r²SCAN+rVV10 single point, 3 runs (12 atoms, spin-polarised): from 18 s (120 k-points) to 29 s (36 k-points) on 16 vCPUs, summing to 67 s.", "r²SCAN+rVV10 single point with electric field gradients (12 atoms, 120 k-points, spin-polarised): 17 s on 16 vCPUs (AMD EPYC).", "Together these used 22 vCPU-minutes."]}}